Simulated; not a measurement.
{"formula": "Cr2Co5Ir", "space_group": "Amm2", "property": "magnetic ground state among collinear orders", "method": {"name": "r²SCAN", "program": "dft", "known_error": "On metals of V to Ni other than oxides and halides in our tests, it told rightly whether a magnet has a net moment or is an antiferromagnet in 82 of 96, made strong magnets' net moments 14% too large on average, and gave moments to 13 of 22 that have no magnetic order. Its competing phases and elements may have used any of our builds. Put on one zero, their energies agreed within 0.13 meV per atom in nine of ten, but about one magnetic run in fifty ended in another state."}, "notes": ["The moments are spins alone, and a site's is that within a sphere whose radius is about 0.4 of its atom's shortest bond.", "A label such as Cr1 counts that element's sites, in the structure's order.", "The values with spin–orbit coupling rest on a further run, with no atom moved and the spins started along c. All the others leave it out.", "Moments that are too large can reverse the polarisation's sign, as they do in iron.", "r²SCAN puts the magnetic metals Cr, Fe and Co too low in energy beside many of their compounds, so one that has been made can seem unstable, most of all where that element is among its competing phases.", "In our tests r²SCAN made most magnetic metals' net moments too large, a few by over half. A weak moment can be several times too large, and even a large one may not be real."], "caution": "Some of these results are doubtful; see the notes after them.", "structure": {"cell": {"a": 4.126, "b": 5.101, "c": 8.888}, "sites": [["Cr", "2a", 0, 0, 0], ["Cr", "2b", 0.5, 0, 0.3344], ["Co", "2a", 0, 0, 0.5063], ["Co", "4d", 0, 0.2499, 0.2437], ["Co", "4e", 0.5, 0.2433, 0.585], ["Ir", "2b", 0.5, 0, 0.8307]], "relaxed_in": "r²SCAN", "starting_structure": "a calculated one from the Open Quantum Materials Database"}, "values": {"magnetic_order": "ferrimagnetic", "kind_of_order_is_decided_in_this_method": true, "net_moment_μB_per_formula_unit": 2.31, "magnetisation_T": 0.29, "site_moments_μB": {"Cr1": -2.68, "Cr2": -2.8, "Co1": 1.73, "Co2": 1.66, "Co3": 1.62, "Ir": 0.46}, "spin_polarisation_at_fermi_level_percent": -50, "with_spin_orbit": {"sizes_of_spin_moments_μB": {"Cr": {"from": 2.69, "to": 2.79}, "Co": {"from": 1.61, "to": 1.73}, "Ir": 0.46}, "net_spin_moment_μB_per_formula_unit": 2.25}, "without_it_on_the_same_k_points": {"sizes_of_spin_moments_μB": {"Cr": {"from": 2.69, "to": 2.8}, "Co": {"from": 1.62, "to": 1.73}, "Ir": 0.46}, "net_spin_moment_μB_per_formula_unit": 2.26}, "list_of_orders": [{"order": "the ground state's order (spins opposed in none of the Co1–Co2 pairs at 2.47 Å, none of the Co2–Co3 pairs at 2.50 Å, all of the Co2–Cr1 pairs at 2.51 Å, all of the Co3–Cr2 pairs at 2.55 Å and all of the Co2–Cr2 pairs at 2.56 Å)", "energy_meV_per_magnetic_atom": 0}, {"order": "spins opposed in none of the Co1–Co2 pairs at 2.47 Å, none of the Co2–Co3 pairs at 2.50 Å, all of the Co2–Cr1 pairs at 2.51 Å, none of the Co3–Cr2 pairs at 2.55 Å and all of the Co2–Cr2 pairs at 2.56 Å", "energy_meV_per_magnetic_atom": 104}, {"order": "spins opposed in none of the Co1–Co2 pairs at 2.47 Å, none of the Co2–Co3 pairs at 2.50 Å, all of the Co2–Cr1 pairs at 2.51 Å, all of the Co3–Cr2 pairs at 2.55 Å and none of the Co2–Cr2 pairs at 2.56 Å (1.7 to 2.3 μB on Cr)", "energy_meV_per_magnetic_atom": 123}, {"order": "spins opposed in all of the Co1–Co2 pairs at 2.47 Å, none of the Co2–Co3 pairs at 2.50 Å, all of the Co2–Cr1 pairs at 2.51 Å, none of the Co3–Cr2 pairs at 2.55 Å and all of the Co2–Cr2 pairs at 2.56 Å", "energy_meV_per_magnetic_atom": 134}]}, "ground_state": {"method": "r²SCAN", "program": "dft", "energy_above_hull_meV_per_atom": 111}, "notes_on_the_results": {"notes": ["By their coarse meshes of k-points, the list's energies can be several meV off.", "The polarisation is averaged over about 0.1 eV, and is negative since it favours the minority spin.", "Spins are parallel out to 2.48 Å, and opposed in all of the Co2–Cr1 pairs at 2.51 Å and in none of the Co2–Co2 pairs at 2.55 Å.", "This is the lowest state found from 50 collinear starts. The list's distances and energies, per Cr or Co atom, are from rougher runs with fewer k-points, on the structure relaxed from parallel spins. Some spins of a parallel start turned over by themselves, so there is no relaxed parallel state to compare with. The list leaves out further states, from +130 up."]}}